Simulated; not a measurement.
{"formula": "In5I5Br", "space_group": "C2/m", "property": "Bader charges", "method": {"name": "r²SCAN+rVV10, with Bader's analysis of the density", "program": "our DFT code", "known_error": "In our tests on over 100 crystals, our DFT code's and VASP's mean charges of an element differed by 0.01 e in the median, and by about 0.3 e at most, in perchlorates, where our DFT code's match a calculation with all the electrons."}, "notes": ["A Bader charge is not an oxidation state: in a salt it's usually smaller, and in an alloy it also counts how the atoms share the space.", "Our own script averages the atoms' charges, and gives any maximum of the density on a bond between two like atoms of a non-metal or metalloid to those atoms.", "Electrons between the atoms, as in an electride, count as an atom's unless the density has a maximum there.", "The values leave out spin–orbit coupling."], "values": {"mean_charges_e": {"In": 0.69, "I": -0.55, "Br": -0.69}, "mean_basin_volumes_Å3": {"In": 28.9, "I": 48.9, "Br": 37.2}}, "structure": {"cell": {"a": 14.831, "b": 6.526, "c": 9.364, "beta": 108.29}, "sites": [["In", "2a", 0, 0, 0], ["In", "4i", 0.3415, 0, 0.6695], ["In", "4i", 0.3425, 0, 0.1739], ["I", "2d", 0, 0.5, 0.5], ["I", "4i", 0.1689, 0, 0.8299], ["I", "4i", 0.1714, 0, 0.34], ["Br", "2b", 0, 0.5, 0]], "relaxed_in": "r²SCAN+rVV10", "starting_structure": "a calculated one from the Alexandria database"}, "ground_state": {"method": "r²SCAN+rVV10", "program": "our DFT code", "energy_above_hull_meV_per_atom": 90, "magnetic_order": "none"}, "notes_on_the_results": {"notes": ["The remaining notes are on the crystal's structure and ground state.", "The ground state's Fermi level lies about 0.7 eV below a gap of about 0.8 eV, with 1 hole between them for every 11 atoms."]}, "run_times": {"this_property": ["Our DFT code, r²SCAN+rVV10 single point with Bader charges (11 atoms, 240 k-points): 30 s on 16 vCPUs (Intel Xeon)."]}}